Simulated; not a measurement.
{"formula": "ScPd2Si2", "space_group": "P4/nmm", "property": "electric field gradients and quadrupole couplings", "method": {"name": "r²SCAN", "program": "our DFT code", "known_error": "In our tests on 74 crystals, 83 quadrupole couplings of various elements lay typically 10% from the measured ones, and within 25% four times in five, though small ones can be far off."}, "notes": ["The gradients are for atoms at rest. Vzz is the tensor's principal value of largest size. A coupling is the size of eQVzz/h, for the isotope's tabulated quadrupole moment Q (Stone, IAEA, INDC(NDS)-0833, 2021). A site's number counts its element's sites in the structure's order."], "caution": "Some of these results are doubtful; see the notes after them.", "structure": {"origin_choice": 2, "cell": {"a": 3.948, "c": 10.335}, "sites": [["Sc", "2c", 0.25, 0.25, 0.2426], ["Pd", "2a", 0.75, 0.25, 0], ["Pd", "2c", 0.25, 0.25, 0.6351], ["Si", "2b", 0.75, 0.25, 0.5], ["Si", "2c", 0.25, 0.25, 0.8614]], "relaxed_in": "r²SCAN", "starting_structure": "a guess, made by putting other elements into a known structure and scaling its cell"}, "values": {"sites": {"Sc": {"Vzz_1e21_V_per_m2": 1.85, "asymmetry": 0.0, "Vzz_axis": "along c", "isotope": "45Sc", "quadrupole_coupling_size_MHz": 9.87, "highest_NQR_line_MHz": 2.11}, "Pd1": {"Vzz_1e21_V_per_m2": 0.45, "asymmetry": 0.0, "isotope": "105Pd", "quadrupole_coupling_size_MHz": 7.25, "highest_NQR_line_MHz": 2.17}, "Pd2": {"Vzz_1e21_V_per_m2": -2.25, "asymmetry": 0.0, "isotope": "105Pd", "quadrupole_coupling_size_MHz": 35.8, "highest_NQR_line_MHz": 10.8}, "Si1": {"Vzz_1e21_V_per_m2": -2.4, "asymmetry": 0.0}, "Si2": {"Vzz_1e21_V_per_m2": -0.93, "asymmetry": 0.0}}}, "ground_state": {"method": "r²SCAN", "program": "our DFT code", "energy_above_hull_meV_per_atom": 66, "magnetic_order": "none"}, "notes_on_the_results": {"notes": ["The gradient at Pd1 and Pd2 is what is left of large parts that cancel. In our repeats of gradients over 0.3 × 10²¹ V/m² that passed our other checks, our DFT code's and VASP's sizes differed by over a quarter at 3 of 36 sites of Pd and 12 of 55 of Pt.", "At Pd1, Pd2, Si1 and Si2, a coarser mesh of k-points may change the gradient by up to a quarter, or by 0.04 × 10²¹ V/m² where it is small.", "The remaining notes are on the crystal's structure and ground state.", "The crystal lies 66 meV per atom above another structure of this formula, one built by analogy with a form of LuPd₂Si₂, in space group I4/mmm."]}, "run_times": {"this_property": ["Our DFT code, r²SCAN single point with electric field gradients (10 atoms, 2,420 k-points): 21 s on 16 vCPUs (Intel Xeon).", "Our DFT code, r²SCAN single point with electric field gradients (10 atoms, 1,152 k-points): 36 s on 4 vCPUs (Intel Xeon).", "Together these used 8.0 vCPU-minutes."]}}